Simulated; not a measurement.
{"formula": "NaTl2MoF6", "space_group": "Fm-3m", "property": "band gap and magnetic moments under pressure", "method": {"name": "r²SCAN+U (U = 2.7 eV on Mo), from cells of slightly less and more volume with the shape and atoms relaxed, at 0 K", "program": "dft", "known_error": "In our tests of r²SCAN on nine mostly stiff crystals without moments, the gap's dE/d ln V was on average 1.0 eV from the measured one and its dE/dP 7 meV per GPa, though a soft crystal's error per GPa can be many times that, and those tests say nothing of a magnet's slopes."}, "notes": ["The slopes leave out spin–orbit coupling, which can change them.", "The remaining notes are on the crystal's structure and ground state.", "The gap in r²SCAN+U may be too narrow, but a U on Mo or W can also open a gap in a crystal that is really a metal.", "r²SCAN+U can choose the wrong magnetic order, or give one to a crystal that really has none."], "caution": "The crystal's structure or ground state is in some doubt; see the notes after the results.", "values": {"gap_slope_with_pressure_meV_per_GPa": 24.0, "gap_slope_with_log_volume_eV": -1.2, "least_direct_gap_slope_with_log_volume_eV": -1.2, "log_moment_slope_with_log_volume": 0.01, "hydrostatic_bulk_modulus_GPa": 49.9}, "structure": {"cell": {"a": 8.615}, "sites": [["Na", "4a", 0, 0, 0], ["Tl", "8c", 0.25, 0.25, 0.25], ["Mo", "4b", 0.5, 0.5, 0.5], ["F", "24e", 0.2605, 0, 0]], "relaxed_in": "r²SCAN+U (U = 2.7 eV on Mo)", "starting_structure": "a measured one from the Crystallography Open Database"}, "ground_state": {"method": "r²SCAN+U", "program": "dft", "energy_above_hull_meV_per_atom": 0, "band_gap_eV": 3.02, "band_gap_with_spin_orbit_eV": 2.76, "magnetic_order": "ferromagnetic", "kind_of_order_is_decided_in_this_method": false}, "notes_on_the_results": {"notes": ["With 2% less and more volume (steps of 0.02 in ln V), and the shape and atoms relaxed, in the same magnetic order, the pressure changes by +1.06 and −0.94 GPa, which is a bulk modulus of 49.9 GPa.", "The r²SCAN+U gap changes by +23 meV when squeezed and by −25 meV when stretched, so dE/d ln V is −1.20 eV and dE/dP is 24.0 meV per GPa.", "The gap stays direct, so the least direct gap has nearly the same slope.", "The integral of the spin density's size, which is 0.31 μB per atom, changes by −0.02% when squeezed and by +0.02% when stretched, so d ln m/d ln V is 0.01. The net moment doesn't change.", "The remaining notes are on the crystal's structure and ground state.", "The magnetic order is undecided, since the lowest states are too close to rank with confidence."]}, "run_times": {"this_property": ["r²SCAN+U relaxation in a fixed cell, 3 runs (10 atoms, 6×6×6 k-mesh, spin-polarised): from 7 s (1 step) to 9 s (3 steps) on 16 vCPUs (AMD EPYC), summing to 24 s.", "r²SCAN+U single point with band energies, 3 runs (10 atoms, 6×6×6 k-mesh, bands at 22 k-points, spin-polarised): 10 to 13 s each on 4 vCPUs (AMD EPYC), summing to 34 s.", "Together these used 8.7 vCPU-minutes."]}}